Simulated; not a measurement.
{"formula": "Ca2RuPdSn4", "space_group": "Amm2", "property": "Bader charges", "method": {"name": "r²SCAN, with Bader's analysis of the density", "program": "our DFT code", "known_error": "In our tests on over 100 crystals, our DFT code's and VASP's mean charges of an element differed by 0.01 e in the median, and by about 0.3 e at most, in perchlorates, where our DFT code's match a calculation with all the electrons."}, "notes": ["A Bader charge is not an oxidation state: in a salt it's usually smaller, and in an alloy it also counts how the atoms share the space.", "Our own script averages the atoms' charges, and gives any maximum of the density on a bond between two like atoms of a non-metal or metalloid to those atoms.", "Electrons between the atoms, as in an electride, count as an atom's unless the density has a maximum there.", "The values leave out spin–orbit coupling."], "structure": {"cell": {"a": 7.496, "b": 4.382, "c": 10.991}, "sites": [["Ca", "2a", 0, 0, 0], ["Ca", "2b", 0.5, 0, 0.1339], ["Ru", "2a", 0, 0, 0.2758], ["Pd", "2b", 0.5, 0, 0.8564], ["Sn", "4c", 0.1996, 0, 0.7108], ["Sn", "4c", 0.2947, 0, 0.423]], "relaxed_in": "r²SCAN", "starting_structure": "a calculated one from the Open Quantum Materials Database"}, "values": {"mean_charges_e": {"Ca": 1.37, "Ru": -1.04, "Pd": -1.08, "Sn": -0.16}, "mean_basin_volumes_Å3": {"Ca": 14.2, "Ru": 23.4, "Pd": 23.1, "Sn": 26.4}}, "ground_state": {"method": "r²SCAN", "program": "our DFT code", "energy_above_hull_meV_per_atom": 5, "magnetic_order": "none"}, "run_times": {"this_property": ["Our DFT code, r²SCAN single point with Bader charges (8 atoms, 540 k-points): 53 s on 4 vCPUs (AMD EPYC)."]}}